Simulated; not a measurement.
{"reaction": "VCl3(NMe2) → VCl3 + NMe2", "what": "Loss of NMe2 from trichloro(dimethylamido)vanadium as a radical, in the gas", "ligands": {"NMe2": "dimethylamido"}, "about": "Each species is calculated as one uncharged molecule in vacuum, in its lowest form found, whatever its form in a real solid, liquid or vapour. Molecules are chosen to fill series, and some have never been made.", "series": ["Loss of NMe2 from MCl3(NMe2) as a radical, in the gas", "Loss of X from VCl3X as a radical, in the gas"], "method": {"program": "The DFT code, in Gaussian basis sets, with all electrons and scalar relativity (X2C).", "structures": "Shapes, conformers and spins were searched with the learned potential OrbMol-v2. The lowest few of each spin were then relaxed in PBE0-D3(BJ), which also gave the harmonic vibrations. That used x2c-TZVPPall on C and H, and the energies' basis on other atoms.", "energies": "Single points on those structures, each with a search for lower electronic states, in x2c-TZVPPall (quadruple zeta from K on) with added diffuse functions, and with no counterpoise correction. Open shells are unrestricted, and so is a singlet where that lowers it. Each species has the spin that is lowest in ωB97M-V, which is the main method. ωB97M(2) is a double hybrid. Its second-order term can fail badly for a partly filled d shell, above all in the first row.", "CCSD(T)": "On restricted Hartree–Fock orbitals, in x2c-TZVPPall, plus MP2's change on going to x2c-QZVPPall with added diffuse functions. Hf to Hg instead have cc-pwCVTZ-PP and cc-pwCVQZ-PP, with core potentials. The valence is correlated, with any shells just under it, and the rest is frozen. It isn't extrapolated to a complete basis. Where CCSD(T)'s reference wasn't Hartree–Fock's lowest determinant, both runs of MP2 kept that reference, by maximum overlap. ", "thermal_terms": "An ideal gas at 1 bar, of rigid rotors with PBE0-D3(BJ)'s unscaled harmonic vibrations. The entropy of modes under about 100 cm⁻¹ is damped by Grimme's formula. Only one conformer counts, so entropies and free energies of floppy molecules are rough. All the methods share these terms, and the spin–orbit shift.", "charges_and_bond_orders": "Intrinsic charges and spin populations come from the DFT code's own form of intrinsic atomic orbitals, and bond orders are Wiberg–Mayer indices in similar orbitals.", "spin_orbit_coupling": "Only degenerate radicals' first-order lowering is counted, from their PBE0 orbitals, or for a free atom from the DFT code's built-in PBE atom."}, "check_against_measurements": "This reaction counts as unchecked, as the check had too few cases like it. On 30 measured transition metals' bond enthalpies (nearly all to F, Cl or methyl, and none of them to Zr or Hf), ωB97M-V is off by a mean of 18 kJ/mol (4.8%), and passes the marks that were set beforehand.", "check_of_the_search": "Of 139 random reactions that were searched again, with 2.5 times the effort and other random starts, 0 of 263 species and 2 of 32 saddles came out over 4 kJ/mol lower. The largest fall in a barrier was 41 kJ/mol (13%). The reaction enthalpies moved by a mean of 0.1 kJ/mol (0.04%). That leaves out 1 whose repeat hadn't ended.", "doubts": ["Some of these results are doubtful; see the notes after them."], "products_less_reactants": {"enthalpy_at_298_K_kJ_per_mol": {"ωB97M-V": 245.9, "PBE0-D3(BJ)": 256.9, "r²SCAN-D4": 283.9, "ωB97M(2)": 298.0, "CCSD(T)": 294.2}, "agreement": "The 5 values agree on its sign. They span 52 kJ/mol, or 21% of ωB97M-V's.", "its_parts_kJ_per_mol": {"ωB97M-V electronic energy": 258.2, "spin–orbit shift": -1.0, "PBE0-D3(BJ) zero-point energy": -14.0, "heating to 298 K": 2.6}, "PBE0-D3(BJ)_entropy_at_298_K_J_per_mol_K": 187, "ωB97M-V_Gibbs_energy_at_1_bar_kJ_per_mol": {"298 K": 190, "500 K": 152, "700 K": 115}, "D3(BJ)_dispersion's_part_of_PBE0's_value_kJ_per_mol": 17.7}, "the_broken_bond_in_PBE0-D3(BJ)": {"ligand": "NMe2", "distances_Å": {"V–N": 1.785}, "bond_order": 1.23, "relaxed_force_constant_N_per_m": 386, "ligand's_intrinsic_charge_e": -0.01, "ligand's_Bader_charge_e": -0.2, "electronic_energy_to_part_the_unrelaxed_fragments_kJ_per_mol": 295, "their_relaxation_afterwards_kJ_per_mol": {"the rest": -23, "the ligand": -3}}, "ceilings_on_the_rate": {"method": "A rough ceiling, as no path was searched: the equilibrium constant, times the rate at which the two products would rejoin if every collision of hard spheres 5 Å across did so, and at most kT/h. A barrier to rejoining, a change of spin or the need to line up makes the real rate lower, perhaps by powers of ten. It's the forward rate alone, in the high-pressure limit, so a small molecule at a reactor's pressure can be far slower, and a surface far faster. The rates aren't checked against measurements, and an error of 10 kJ/mol changes one 8-fold at 300 °C. The methods share their entropies, whose error can be tenfold too, and isn't in the spread.", "200 °C": {"log10_of_the_rate_per_s": {"ωB97M-V": -7.5, "PBE0-D3(BJ)": -8.7, "r²SCAN-D4": -11.7, "ωB97M(2)": -13.3, "CCSD(T)": -12.8}, "spread_across_methods_in_powers_of_ten": 5.8, "in_ωB97M-V": {"set_by": "the products' parting", "ΔH_kJ_per_mol": 244, "log10_of_the_prefactor_of_exp(−ΔH/RT)_per_s": 19.5}}, "300 °C": {"log10_of_the_rate_per_s": {"ωB97M-V": -2.8, "PBE0-D3(BJ)": -3.8, "r²SCAN-D4": -6.3, "ωB97M(2)": -7.6, "CCSD(T)": -7.2}, "spread_across_methods_in_powers_of_ten": 4.7, "in_ωB97M-V": {"set_by": "the products' parting", "ΔH_kJ_per_mol": 243, "log10_of_the_prefactor_of_exp(−ΔH/RT)_per_s": 19.3}}, "400 °C": {"log10_of_the_rate_per_s": {"ωB97M-V": 0.5, "PBE0-D3(BJ)": -0.4, "r²SCAN-D4": -2.5, "ωB97M(2)": -3.6, "CCSD(T)": -3.3}, "spread_across_methods_in_powers_of_ten": 4.0, "in_ωB97M-V": {"set_by": "the products' parting", "ΔH_kJ_per_mol": 242, "log10_of_the_prefactor_of_exp(−ΔH/RT)_per_s": 19.2}}}, "species": [{"species": "VCl3(NMe2)", "name": "trichloro(dimethylamido)vanadium", "formula": "C2H6Cl3NV", "spin": "doublet", "⟨S²⟩_in_ωB97M-V": 0.805, "starts_relaxed": {"by the learned potential": 16, "by DFT, until clearly higher": 2}, "in_PBE0-D3(BJ)": {"bonds_to_the_centre": [{"ligand": "Cl", "count": 3, "distances_Å": {"V–Cl": 2.159}, "bond_order": 0.95, "relaxed_force_constant_N_per_m": 243, "ligand's_intrinsic_charge_e": -0.38}, {"ligand": "NMe2", "count": 1, "distances_Å": {"V–N": 1.785}, "bond_order": 1.23, "relaxed_force_constant_N_per_m": 386, "ligand's_intrinsic_charge_e": -0.01}], "angles_degrees": {"Cl–V–Cl": [110, 116], "Cl–V–N": [105, 110]}, "centre's_charge_e": {"intrinsic": 1.19, "Bader": 1.88}, "centre's_intrinsic_spin_population": 1.2, "dipole_moment_D": 4.5, "highest_filled_level_eV": -7.41, "orbital_gap_eV": 3.83, "zero_point_energy_kJ_per_mol": 226.5, "entropy_at_298_K_J_per_mol_K": 434, "strongest_harmonic_infrared_bands_[cm⁻¹,km/mol]": [[390, 39], [475, 129], [490, 137], [987, 48], [3019, 69]], "atoms_Å": "V 0.000 0.000 0.000; Cl -1.922 -0.980 -0.084; Cl 0.194 1.412 -1.632; Cl 1.583 -1.469 0.169; C -0.885 1.159 2.516; N 0.109 0.982 1.486; C 1.338 1.707 1.710; H -1.150 2.218 2.604; H -1.781 0.588 2.285; H -0.489 0.826 3.482; H 2.045 1.535 0.898; H 1.805 1.381 2.646; H 1.138 2.782 1.768"}}, {"species": "VCl3", "name": "vanadium trichloride", "formula": "Cl3V", "spin": "triplet", "⟨S²⟩_in_ωB97M-V": 2.016, "spins_tried": ["singlet", "triplet"], "electronic_energies_of_other_low_spins_over_this_one_kJ_per_mol": {"broken-symmetry singlet (a mixture of spins, with ⟨S²⟩ = 0.93 in ωB97M-V)": {"ωB97M-V": 37.4, "PBE0-D3(BJ)": 37.2, "r²SCAN-D4": 33.5, "ωB97M(2)": 37.1}}, "starts_relaxed": {"by the learned potential": 22, "by DFT, until clearly higher": 10}, "in_PBE0-D3(BJ)": {"bonds_to_the_centre": [{"ligand": "Cl", "count": 1, "distances_Å": {"V–Cl": 2.143}, "bond_order": 0.99, "relaxed_force_constant_N_per_m": 260, "ligand's_intrinsic_charge_e": -0.38}, {"ligand": "Cl", "count": 2, "distances_Å": {"V–Cl": 2.154}, "bond_order": 0.94, "relaxed_force_constant_N_per_m": 244, "ligand's_intrinsic_charge_e": -0.4}], "angles_degrees": {"Cl–V–Cl": [114, 123]}, "centre's_charge_e": {"intrinsic": 1.19, "Bader": 1.69}, "centre's_intrinsic_spin_population": 2.1, "dipole_moment_D": 0.61, "highest_filled_level_eV": -7.94, "orbital_gap_eV": 3.92, "zero_point_energy_kJ_per_mol": 9.8, "entropy_at_298_K_J_per_mol_K": 342, "strongest_harmonic_infrared_bands_[cm⁻¹,km/mol]": [[457, 253], [515, 155]], "atoms_Å": "V 0.000 0.000 0.000; Cl -0.416 1.037 -1.829; Cl -1.446 -0.212 1.583; Cl 1.902 -0.922 0.418"}}, {"species": "NMe2", "name": "dimethylaminyl radical", "formula": "C2H6N", "smiles": "C[N]C", "spin": "doublet", "⟨S²⟩_in_ωB97M-V": 0.754}], "notes_on_the_results": {"doubts": ["ωB97M-V's reaction energy is 48 kJ/mol below CCSD(T)'s 306 (both electronic), so the main value is unsure.", "The DFT code warned of VCl3 in CCSD(T) (reference not lowest), so that method's value is less sure."]}, "run_times": ["search over shapes, conformers and spins, with the learned potential OrbMol-v2, 3 runs (4 to 13 atoms): 11 to 51 s each on 4 vCPUs (AMD EPYC).", "PBE0-D3(BJ) relaxations and vibrations, in the DFT code (13 atoms): 519 s on 8 vCPUs (AMD EPYC).", "single points in four functionals, with PBE0's charges and bond orders, in the DFT code (13 atoms): 306 s on 8 vCPUs (AMD EPYC).", "PBE0-D3(BJ) relaxations and vibrations, in the DFT code, 2 runs (4 to 9 atoms): 16 to 1,504 s each on 4 vCPUs (AMD EPYC).", "single points in four functionals, with PBE0's charges and bond orders, in the DFT code, 3 runs (4 to 9 atoms): 31 to 135 s each on 4 vCPUs (AMD EPYC).", "CCSD(T) in a triple-zeta basis, and MP2 in a quadruple-zeta one, in the DFT code, in which at least one calculation stopped for want of memory (13 atoms): 511 s on 16 vCPUs (AMD EPYC).", "CCSD(T) in a triple-zeta basis, and MP2 in a quadruple-zeta one, in the DFT code (13 atoms): 1,116 s on 32 vCPUs (AMD EPYC).", "CCSD(T) in a triple-zeta basis, and MP2 in a quadruple-zeta one, in the DFT code, 3 runs (4 to 9 atoms): 28 to 175 s each on 8 vCPUs (AMD EPYC).", "PBE0-D3(BJ) single points of the two unrelaxed fragments, in the DFT code (4 atoms): 23 s on 4 vCPUs (AMD EPYC)."]}